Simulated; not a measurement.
{"material": "amorphous Al₅₉Si₂₄Li₁₇ oxide", "nominal_atomic_percent": {"Al": 24.08, "Li": 6.94, "O": 59.18, "Si": 9.8}, "how_its_cells_were_made": "The learned potential PET-MAD-S 1.6 cooled 6 melts of about 101 atoms (starting temperature 4000 to 4300 K) at 110 to 120 K/ps, with its pressure corrected to DFT's, to 45% of their starting temperature, and then to 300 K in a few ps. VASP, in r²SCAN+rVV10 without spin, then relaxed each glass's atoms and volume at 0 K. Springs kept the hot anions from pairing. So fast a quench leaves more disorder than a real glass has, and the composition may really crystallise or unmix.", "cell": "Number 5 of 6. One cell's values scatter about the glass's.", "atoms_in_the_cell": {"Al": 25, "Li": 7, "O": 61, "Si": 10}, "structure": {"method": "A learned potential's quench, last relaxed in r²SCAN+rVV10 by our DFT code.", "cubic_cell_side_angstrom": 10.579, "positions_angstrom": {"Al": [[1.1, 9.87, 5.88], [4.78, 2.56, 6.28], [4.15, 9.62, 6.74], [5.67, 6.87, 6.22], [1.63, 2.32, 6.73], [3.62, 0.81, 4.74], [0.27, 10.01, 0.39], [1.22, 3.3, 9.7], [2.89, 10.2, 1.91], [2.49, 7.13, 5.38], [7.85, 10.28, 9.86], [7.04, 1.92, 8.35], [0.2, 6.11, 3.33], [3.55, 4.95, 6.42], [4.48, 2.46, 2.74], [7.46, 6.8, 8.67], [1.65, 7.84, 2.39], [7.66, 2.13, 2.89], [10.06, 8.71, 8.46], [7.22, 9.36, 7.08], [6.93, 4.17, 6.62], [4.57, 6.48, 9.13], [0.05, 1.6, 4.42], [3.44, 5.36, 3.11], [8.79, 10.29, 4.31]], "Li": [[4.76, 0.95, 10.37], [1.56, 0.2, 8.46], [10.12, 6.61, 0.1], [9.86, 4.24, 5.74], [8.85, 7.62, 2.59], [2.67, 5.7, 0.22], [6.27, 0.73, 5.18]], "O": [[0.25, 7.18, 8.77], [4.3, 4.83, 9.83], [1.27, 7.37, 4.11], [6.93, 5.89, 7.28], [2.47, 6.31, 2.01], [3.0, 5.45, 4.81], [4.61, 9.91, 4.76], [4.64, 2.22, 4.54], [0.2, 9.82, 7.35], [0.97, 1.91, 3.0], [7.05, 0.05, 8.32], [1.41, 2.09, 8.46], [9.4, 6.41, 4.34], [5.23, 4.34, 6.12], [6.29, 3.27, 2.9], [5.86, 8.7, 2.76], [5.64, 2.53, 9.26], [9.41, 9.4, 10.04], [7.96, 3.56, 8.11], [8.63, 5.78, 9.58], [3.5, 0.89, 2.88], [1.77, 6.1, 6.78], [3.61, 10.04, 0.34], [6.84, 6.81, 4.89], [10.15, 4.89, 7.63], [4.58, 2.58, 0.93], [8.2, 1.48, 9.8], [1.56, 3.35, 0.8], [6.07, 7.22, 9.53], [1.55, 4.97, 9.23], [6.5, 4.38, 0.55], [2.53, 8.82, 6.03], [6.57, 0.72, 2.9], [5.66, 8.59, 6.86], [8.85, 1.5, 4.03], [3.09, 3.28, 6.72], [8.38, 9.44, 2.8], [1.39, 9.42, 9.76], [7.69, 5.51, 2.72], [3.27, 8.73, 2.85], [0.22, 2.68, 5.78], [8.0, 4.39, 5.21], [4.36, 0.82, 6.56], [5.05, 5.51, 2.52], [3.51, 9.73, 8.37], [6.85, 9.97, 0.64], [2.0, 0.86, 5.61], [6.54, 2.31, 6.67], [10.55, 7.14, 1.87], [8.34, 8.26, 7.97], [9.9, 3.44, 9.87], [3.26, 7.47, 9.85], [4.37, 7.4, 4.82], [10.52, 10.32, 4.63], [8.63, 2.64, 1.56], [0.54, 4.45, 3.1], [10.51, 1.12, 0.37], [4.26, 6.35, 7.33], [7.69, 10.04, 5.58], [3.05, 3.63, 2.86], [1.23, 9.54, 1.79]], "Si": [[5.22, 3.61, 10.41], [3.01, 9.06, 9.73], [6.38, 4.74, 2.13], [9.09, 4.45, 8.81], [1.47, 3.32, 2.41], [4.61, 8.61, 3.78], [6.89, 9.84, 2.24], [0.86, 5.87, 8.08], [9.31, 2.15, 0.22], [7.92, 5.78, 4.36]]}}, "density": {"method": "The volume that VASP's r²SCAN+rVV10 gave after the learned potential's quench.", "known_error": "It was 4% from the measured density (root mean square) in 45 oxide glasses and dense films.", "g_per_cm3": 2.78}, "thermal_conductivity": {"method": "Calculated by the harmonic theory of Allen and Feldman, in r²SCAN+rVV10 without spin, by our plane-wave PAW DFT code. That relaxed the cell's atoms again at its volume, to 0.003 eV/Å, and found its force constants by perturbation theory, at 500 eV and Γ. They were interpolated to 4×4×4 wavevectors, with the long-ranged forces of the Born charges. A mode's diffusivity sums its couplings to the others by the heat flux, and we gave that sum's delta function a Gaussian's standard deviation of 1.4 meV, which is four spacings of the lower half of the modes. The modes have Bose–Einstein statistics, and the structure is frozen at every temperature. Anharmonicity, the long free paths of sound waves, any electrons' heat and a film's interfaces are left out.", "known_error": "It usually reads low, and it failed its check on films. For about 55 bulk oxide glasses at room temperature, it gave a median 0.8 of the measured value, and 0.65 to 1.1 for eight in ten. About a quarter of those were measured as diffusivities, which we multiplied by our own heat capacities. For 19 oxide and nitride films the median was 0.8 too, but that range was 0.5 to 1.6, and it predicted the changes between one laboratory's films no better than assuming none. In–Zn and In–Ga–Zn oxides read 0.45 to 0.75, and no oxide of Hf or Zr could be checked. Other temperatures are nearly unchecked, and the cold values can be much lower still, as Si₃N₄'s was at 100 K.", "at_300_k_w_per_m_k": 1.26, "along_x_y_and_z_at_300_k_w_per_m_k": [1.25, 1.26, 1.27], "by_temperature_w_per_m_k": {"100 K": 0.523, "150 K": 0.797, "200 K": 1.0, "250 K": 1.15, "300 K": 1.26, "400 K": 1.4, "500 K": 1.48, "600 K": 1.54}}, "dielectric_response": {"method": "Perturbation theory in r²SCAN+rVV10 by our DFT code, on a shifted 2×2×2 mesh, with the ions' part from the harmonic modes at Γ. One soft mode can dominate that part in a cell.", "known_error": "These weren't themselves checked against measurements. In 356 oxide cells both constants were a median 2% above those of a method in VASP, whose static constant erred by about 25% against measured oxides. That one was 1.6 to 1.8 times too high for five of nine films with much La or Zr, and only 0.4 to 0.6 of the four highest measured constants, those of Nb₂O₅, SrTa₂O₆, LaLuO₃ and a bismuth borate.", "electronic_dielectric_constant": 2.59, "static_dielectric_constant": 6.94, "mean_born_charges_e": {"Al": 2.71, "Li": 1.08, "O": -1.74, "Si": 3.12}}, "run_times": ["r²SCAN+rVV10 relaxation, perturbation theory with a field and Allen–Feldman sums in our DFT code (103 atoms): 358 s on 16 vCPUs (AMD EPYC)."]}